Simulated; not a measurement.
{"formula": "CdZnS2", "space_group": "I-42d", "property": "Seebeck coefficient against doping and temperature", "of": {"carriers": "electrons"}, "method": {"name": "Boltzmann equation at a constant relaxation time, on r²SCAN's bands with spin–orbit coupling", "program": "The DFT code and BoltzTraP2 26.3.1", "known_error": "In our only tests with gaps over 1 eV in r²SCAN, on three oxides and TiCoSb, whose gaps reach 2.2 eV, it fell short of all 14 measured coefficients, typically by a third."}, "notes": ["BoltzTraP2 interpolated the bands from 197 k-points that symmetry leaves distinct, and misses further points near the edges by about 1 meV.", "Each mass is that of one parabolic band with as many electrons and the same conductivity or Seebeck coefficient.", "The values without an axis are for grains of all orientations side by side.", "While one sign of carrier conducts, the coefficient depends on how the relaxation time changes with energy, and not on its length. The second set of values has scattering in proportion to the density of states, which in doped crystals missed measurements by more, nearly always falling short, and sometimes had the wrong sign.", "The highest power factor is sought among the dopings of 10¹⁷ to 10²¹ per cm³ that give the coefficient the carriers' own sign, and leave the Fermi level within 0.5 eV of the gap.", "Doping only moves the Fermi level in the static crystal's bands, which is crude at 10²¹ per cm³. Phonon drag and polarons are left out, and whether the crystal can be so doped or so heated isn't calculated.", "The remaining notes are on the crystal's structure and ground state.", "The gap in r²SCAN is typically 20 to 30% too narrow, by our tests."], "caution": "Some of these results are doubtful; see the notes after them.", "values": {"net_doping_per_cm3": [1e+18, 1e+19, 1e+20, 1e+21], "seebeck_coefficient_microvolt_per_K": {"300 K": [-273, -107, -28, null], "600 K": [-364, -179, -57, null], "900 K": [-420, -229, -83, null]}, "seebeck_coefficient_with_scattering_by_density_of_states_microvolt_per_K": {"300 K": [-223, -70, -10, null], "600 K": [-310, -130, -22, null], "900 K": [-361, -173, -37, null]}, "seebeck_coefficient_by_axis_microvolt_per_K": {"a": {"300 K": [-273, -107, -28, null], "600 K": [-364, -179, -57, null], "900 K": [-420, -229, -84, null]}, "c": {"300 K": [-273, -107, -28, null], "600 K": [-364, -179, -56, null], "900 K": [-419, -229, -83, null]}}, "conductivity_over_relaxation_time_1e18_per_ohm_m_s": {"300 K": [0.15, 1.4, 11, null], "600 K": [0.14, 1.4, 11, null], "900 K": [0.13, 1.3, 11, null]}, "conductivity_over_relaxation_time_by_axis_1e18_per_ohm_m_s": {"a": {"300 K": [0.15, 1.4, 11, null], "600 K": [0.14, 1.4, 11, null], "900 K": [0.13, 1.3, 11, null]}, "c": {"300 K": [0.15, 1.4, 11, null], "600 K": [0.14, 1.4, 11, null], "900 K": [0.13, 1.3, 11, null]}}, "fermi_level_above_the_conduction_band_bottom_eV": {"300 K": [-0.01, 0.09, 0.37, null], "600 K": [-0.09, 0.06, 0.36, null], "900 K": [-0.18, 0.01, 0.35, null]}, "conductivity_mass_in_electron_masses": {"300 K": [0.19, 0.2, 0.25, null], "600 K": [0.2, 0.21, 0.26, null], "900 K": [0.21, 0.22, 0.26, null]}, "seebeck_mass_in_electron_masses": {"300 K": [0.18, 0.18, 0.2, null], "600 K": [0.18, 0.18, 0.21, null], "900 K": [0.19, 0.19, 0.21, null]}, "highest_power_factor_over_relaxation_time_1e10_W_per_m_K2_s": {"300 K": 1.7, "600 K": 4.6, "900 K": 8.3}, "doping_at_that_power_factor_per_cm3": {"300 K": 6e+18, "600 K": 2e+19, "900 K": 4e+19}, "seebeck_coefficient_at_that_power_factor_microvolt_per_K": {"300 K": -135, "600 K": -134, "900 K": -136}, "gap_of_these_bands_eV": 1.97}, "structure": {"cell": {"a": 5.661, "c": 11.116}, "sites": [["Cd", "4a", 0, 0, 0], ["Zn", "4b", 0, 0, 0.5], ["S", "8d", 0.2803, 0.25, 0.125]], "relaxed_in": "r²SCAN", "starting_structure": "a calculated one from the Alexandria database"}, "ground_state": {"method": "r²SCAN", "program": "dft", "energy_above_hull_meV_per_atom": 8, "magnetic_order": "none"}, "notes_on_the_results": {"notes": ["The bands have a gap of 1.97 eV, against a gap of 1.98 eV without spin–orbit coupling.", "Within 0.3 eV of their bottom, the conduction bands have minima at Γ (one valley).", "A null Seebeck coefficient at one doping is where the Fermi level would lie over 0.5 eV beyond the gap, which wasn't calculated."]}, "run_times": {"this_property": ["r²SCAN+SOC single point with band energies, 3 runs (8 atoms, 75 k-points): from 10 s (bands at 30 k-points) to 20 s (bands at 94 k-points) on 16 vCPUs (AMD EPYC), summing to 48 s.", "r²SCAN+SOC single point with band energies (8 atoms, 75 k-points, bands at 3 k-points): 12 s on 4 vCPUs (AMD EPYC).", "BoltzTraP2, band interpolation and Boltzmann transport (8 atoms, 14 bands, 197 irreducible k-points): 12 s on 4 vCPUs (AMD EPYC).", "BoltzTraP2, band interpolation and search for valleys (8 atoms, 14 bands, 197 irreducible k-points): 9 s on 4 vCPUs (AMD EPYC).", "Together these used 15 vCPU-minutes."]}}